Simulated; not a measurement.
{"formula": "NdPO4", "space_group": "P2_1/c", "property": "the elastic constants, and the bulk, shear and Young's moduli", "method": {"name": "small strains, starting from the crystal as relaxed in revPBE", "program": "our DFT code", "run_in": "revPBE", "as_run": ["Our DFT code strained the relaxed crystal, in revPBE."], "by_quantity": ["bulk modulus: revPBE, Hill's mean"], "in_general": "The cell is strained slightly along each independent direction, its atoms are relaxed, and the elastic constants are read from the stresses, in the ground state's own method and magnetic order. The moduli are Hill's means for a dense polycrystal at 0 K. They say how a perfect crystal gives at first, and nothing of when it yields or breaks. Our DFT code, VASP or ABINIT gives the forces and stresses, and our own scripts fit the constants to them. Outside our DFT code they also relax the atoms, and they correct VASP's stress for its cutoff.", "caveats": ["Our PAW files hold the 4f electrons of Nd in the core, as those of a trivalent ion, so its 4f moments and levels are left out unless a method treats that shell by name."]}, "notes": ["Our DFT code strained the relaxed crystal, in revPBE."], "values": {"bulk_modulus_in_GPa": 99, "shear_modulus_in_GPa": 48, "Young's_modulus_in_GPa": 123}, "structure": {"cell": {"a": 6.49, "b": 7.112, "c": 8.273, "beta": 125.41}, "sites": [["Nd", "4e", 0.1916, 0.1564, 0.2877], ["P", "4e", 0.3069, 0.6596, 0.1975], ["O", "4e", 0.1173, 0.6707, 0.6193], ["O", "4e", 0.1858, 0.5041, 0.2501], ["O", "4e", 0.34, 0.5992, 0.0324], ["O", "4e", 0.4186, 0.209, 0.1264]], "relaxed_in": "revPBE", "starting_structure": "a measured one from the Crystallography Open Database"}, "notes_on_the_results": {"notes": ["Elastic constants in GPa (atoms relaxed under strains of about 1%, x along a and y in the plane of a and b): C₁₁ = 218, C₁₂ = 68.1, C₁₃ = 74.3, C₂₂ = 173, C₂₃ = 63.6, C₃₃ = 124, C₄₄ = 47.1, C₅₅ = 48.8, C₆₆ = 47.9, C₁₅ = −0.3, C₂₅ = −15.1, C₃₅ = −12.8, C₄₆ = −9.0.", "A polycrystal, by Hill's mean: bulk modulus 98.8 GPa, shear modulus 47.7 GPa, Young's modulus 123 GPa, Poisson's ratio 0.29."]}, "run_times": {"this_calculation": ["Our DFT code, revPBE relaxation in a fixed cell for the elastic constants, 9 runs (24 atoms, 60 k-points): from 16 s to 49 s (both of those: 6 steps) on 16 vCPUs, summing to 3.7 min."]}}